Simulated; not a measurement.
{"property": "capture of carriers at a defect's level", "host": "wurtzite GaN", "formula": "GaN", "space_group": "P6_3mc", "defect": "As on a site of N next to an interstitial N", "symbol": "As_N–N_i", "level": "(0/-1)", "series": ["Capture at the levels of As_N–N_i in wurtzite GaN", "Capture at the (0/-1) level of As_N in wurtzite GaN, alone and with a neighbouring defect", "Capture at the (0/-1) level of N_i in wurtzite GaN, alone and with a neighbouring defect"], "method": "Every value is calculated by DFT, and not measured, in our plane-wave PAW DFT code. Each is under its method's name: the screened hybrid HSE06; DD-r²SCAN, which is r²SCAN with a share of 1/ε∞ = 0.184 of unscreened exact exchange; the middle-range hybrid HISS; or plain r²SCAN, whose gap is too narrow. The cell has 156 sites, on r²SCAN's lattice, with one mean-value k-point and smooth cutoffs centred on 480 eV (HSE06 and HISS) and 510 eV (DD-r²SCAN and r²SCAN). Each charge's start came from a search of many sites, shapes and spins in r²SCAN and HSE06, on an earlier build, or from further HSE06 relaxations that bettered it. HSE06 relaxed those starts. To find two states that a downhill path joins, one charge's structure is then given the other charge and relaxed. Each method relaxed both states at those spins, and followed each along the line through the minima, with closed shells kept unpolarised. Lower electronic states were searched for at both minima's structures, and not at the other points. The points take a looser SCF tolerance than the default, which moved a test's energy by under 0.2 meV. Where the carrier leaves its orbital on the defect, the difference of the two curves is extended as a straight line. Levels have Kumagai and Oba's correction (Phys. Rev. B 89, 195205), and count from that method's own band edges. The ions beyond the cell are added, as a second vibration that a point charge displaces, to the relaxation energies, Huang–Rhys factors, light, barriers and cross-sections. Cross-sections follow Alkauskas, Yan and Van de Walle (Phys. Rev. B 90, 075202), on each method's anharmonic curves. All take HSE06's electron–phonon coupling with the bands within 26 meV of the edge, uncorrected for the cell's charge, and a point charge's Sommerfeld factor at HSE06's harmonic mean mass. That analysis is by our own code. There is no spin–orbit coupling, dispersion term, vibrational entropy or narrowing of the gap by vibrations.", "lab_check": {"result": "This kind missed most of the marks that were set before it was compared with measurements. Only its levels passed. The figures are HSE06's, mostly for Si, Ge and GaN, and no gate oxide or silicon nitride was checked.", "levels": "Passed in HSE06 and DD-r²SCAN, and missed in the other two. 55 of 57 were found, and missed by 0.13 eV on average (10% of the gap), and by up to 0.67. DD-r²SCAN's missed by 0.13, HISS's by 0.18 and r²SCAN's by 0.28. Differences within a host missed by 0.14 eV, which is 90% of their mean size, though those over 0.2 eV had the right sign in 93% of pairs. The only three in oxides (Ga₂O₃ and ZnO) were all about 0.4 eV too shallow (34 to 71% of their depth). HSE06's gaps of GaN and AlN are 8% too narrow, and the other hybrids' 5 to 16% too wide. Oxides' gaps may be further off.", "relaxation_energies": "Missed. 20 were too large by 0.17 eV on average (53% of the measured mean), as an offset and not a factor, and the other hybrids' were larger still. In GaN about 0.07 eV of that comes from how the measured ones are defined. Changes within a host were good to 28%, and those over 0.1 eV had the right sign in 96% of pairs. Ten phonon energies were 37% too low, largely as they leave out the ions beyond the cell.", "light": "Missed. All 16 energies were too low, by 0.45 eV on average (17%; DD-r²SCAN's missed by 12% and HISS's by 11%) and by up to 1.3 in ZnO, though changes over 0.2 eV within a host all had the right sign. Ten widths in GaN were within 11% on average, but their order was unreliable.", "cross_sections": "Missed badly. 30 of 44 got a value. The 16 that release under three times their relaxation energy were off by a median factor of 10, and by up to 10⁵. The other 14 were off by a median factor of about 6,000, and by up to 10¹⁰ or more, nearly all too low, as were all 7 at attractive centres.", "barriers": "Missed. The cross-sections' own had a value for only 11, which missed by 0.02 eV on average, or as much as their size. Of the 16 classical barriers on the curves, 8 were under 0.1 eV, and the rest were 0.12 to 2.3 eV. So a high barrier or a small cross-section here doesn't show that the real capture is slow."}, "known_error": "A random sample, of 69 levels of 25 defects, was repeated in HSE06 in a cell about twice as large, at one k-point. In gaps over 2 eV the levels moved by 0.3% of the gap on average, the relaxation energies by 1.5% of their mean and the barriers by 5% of theirs. In narrower gaps those were 1.3%, 7% and 27%, the last mostly in a few cases. Cross-sections typically moved under twofold, but at worst by over 10⁵ (in Ge). By the later, fuller set of those repeats, about one in nine distances between the minima, and one in seven Huang–Rhys factors, moved by 10% or more. Searching 26 crossings in all coordinates changed their barriers by about 20% of their mean, and lowered 5 by over 0.1 eV. In a small cell, VASP's HSE06 repeated 172 sums of the two relaxation energies to 0.3% of their mean in the wider gaps, and to 0.5% in the narrower. In one more it ended in another electronic state, and was 55% higher. A barrier that rests on an extended curve is rough. Searching 61 defects again, with three times the random moves, found a lower state at 7 of their 183 stable charges (4%).", "definitions": "Q is the mass-weighted distance along the straight line from the higher charge's minimum (x = 0) to the lower's (x = 1). A charge's relaxation energy is its energy at the other's structure above its own minimum. Its phonon energy is from the cell's curvature along Q about that minimum, and its Huang–Rhys factor counts the phonons in its relaxation. A barrier on the curves is the least classical energy at which the two states meet, with the carrier at its band's edge. Tunnelling or a crossing off the line can make a real activation energy far lower, and a repulsive centre's field adds to it. Marcus's is (released − λ)²/4λ, for the mean relaxation energy λ, where the two are within twofold. A capture is inverted if it releases more than the final charge's relaxation energy. Light's energies are vertical ones, between the level and that band's edge. They're given where they lie in the gap and both charges keep the carrier on the defect, and don't show that it glows. A width is at half height, for a Gaussian. It takes one vibration along the line for all those in the cell, and so is narrower than they would give wherever soft and stiff ones both take part. A cross-section is for direct capture by many phonons alone, into one final structure, and is the coefficient over √(3kT/m), with the density-of-states mass. It leaves out capture through excited or hydrogen-like states, other vibrations, Auger capture and light, so a real one can be far larger. The carrier is taken to be in its band, though many oxides trap holes by themselves. A host's atom between the sites, with an empty site beside it, has sometimes just swung aside by about 1 Å, with its bonds whole. A small v is a vacancy.", "band_gap_eV": {"HSE06": 3.21, "DD-r²SCAN": 3.69, "HISS": 4.06, "r²SCAN": 2.36}, "level_above_valence_band_eV": {"HSE06": 2.47, "DD-r²SCAN": 2.73, "HISS": 2.87, "r²SCAN": 1.93}, "distance_between_the_minima_u½Å": {"HSE06": 1.28, "DD-r²SCAN": 1.27, "HISS": 1.29, "r²SCAN": 1.24}, "longest_move_of_an_atom_Å": {"HSE06": 0.06, "DD-r²SCAN": 0.07, "HISS": 0.07, "r²SCAN": 0.06}, "part_of_each_relaxation_energy_from_ions_beyond_the_cell_eV": 0.14, "states": [{"charge": 0, "net_spin_μB": 1, "structure_in_HSE06": "One As lies on a 4-fold site of N, with 4 Ga at 2.27 to 2.35 Å. One N lies 0.74 Å from a 4-fold site of N, with 1 N at 1.34 Å and 3 Ga at 1.94 to 2.07 Å. Those two atoms are 4.40 Å apart. Of the host's other atoms, these have drawn apart: N–Ga from 1.95 to 2.67 Å and N–Ga from 1.95 to 2.66 Å.", "relaxation_energy_eV": {"HSE06": 0.71, "DD-r²SCAN": 0.73, "HISS": 0.77, "r²SCAN": 0.65}, "phonon_energy_meV": {"HSE06": 54, "DD-r²SCAN": 55, "HISS": 57, "r²SCAN": 53}, "Huang_Rhys_factor": {"HSE06": 12.0, "DD-r²SCAN": 12.0, "HISS": 13.0, "r²SCAN": 11.0}}, {"charge": -1, "net_spin_μB": 0, "structure_in_HSE06": "One As lies on a 4-fold site of N, with 4 Ga at 2.27 to 2.37 Å. One N lies 0.78 Å from a 4-fold site of N, with 1 N at 1.43 Å and 3 Ga at 1.87 to 2.02 Å. Those two atoms are 4.37 Å apart. Of the host's other atoms, these have drawn apart: N–Ga from 1.95 to 2.65 Å and N–Ga from 1.95 to 2.65 Å.", "relaxation_energy_eV": {"HSE06": 0.73, "DD-r²SCAN": 0.74, "HISS": 0.78, "r²SCAN": 0.67}, "phonon_energy_meV": {"HSE06": 55, "DD-r²SCAN": 56, "HISS": 57, "r²SCAN": 54}, "Huang_Rhys_factor": {"HSE06": 12.0, "DD-r²SCAN": 12.0, "HISS": 13.0, "r²SCAN": 11.0}}], "electron_capture": {"reaction": "As_N–N_i(0) + e⁻ → As_N–N_i(-1)", "centre": "neutral", "energy_released_eV": {"HSE06": 0.75, "DD-r²SCAN": 0.96, "HISS": 1.19, "r²SCAN": 0.43}, "barrier_on_the_curves_eV": {"HSE06": 0.0, "DD-r²SCAN": 0.02, "HISS": 0.05, "r²SCAN": 0.02}, "Marcus's_barrier_eV": {"HSE06": 0.0, "DD-r²SCAN": 0.02, "HISS": 0.05, "r²SCAN": 0.02}, "emitted_light_eV": {"DD-r²SCAN": 0.22, "HISS": 0.41}, "absorbed_light_that_frees_the_carrier_eV": {"HSE06": 1.46, "DD-r²SCAN": 1.69, "HISS": 1.96, "r²SCAN": 1.09}, "doubts_on_the_cross_section": "The coupling along the line is very weak, as it is where symmetry forbids it, so other vibrations, or a band just past the edge, may carry the capture.", "direct_multiphonon_cross_section_at_300_K_cm²": {"HSE06": 1.3e-17, "DD-r²SCAN": 9.9e-18, "HISS": 4.7e-18, "r²SCAN": 5.4e-18}, "its_range_among_the_hybrids_in_decades": 0.4, "in_HSE06": {"coupling_eV_per_u½Å": 0.0026, "coupling_taken_at": "As_N–N_i(-1)", "Sommerfeld_factor_at_300_K": 1.0, "coefficient_at_300_K_cm³_per_s": 3.4e-10, "cross_section_cm²": {"150 K": 2e-17, "450 K": 9.7e-18}, "its_activation_energy_near_300_K_eV": -0.02}}, "hole_capture": {"reaction": "As_N–N_i(-1) + h⁺ → As_N–N_i(0)", "centre": "attractive", "energy_released_eV": {"HSE06": 2.47, "DD-r²SCAN": 2.73, "HISS": 2.87, "r²SCAN": 1.93}, "barrier_rests_on_an_extended_curve_in": "HSE06, DD-r²SCAN, HISS and r²SCAN", "Marcus's_barrier_eV": {"HSE06": 1.06, "DD-r²SCAN": 1.36, "HISS": 1.4, "r²SCAN": 0.6}, "emitted_light_eV": {"HSE06": 1.76, "DD-r²SCAN": 2.0, "HISS": 2.1, "r²SCAN": 1.28}, "its_width_at_0_K_eV": {"HSE06": 0.49, "DD-r²SCAN": 0.49, "HISS": 0.51, "r²SCAN": 0.46}, "absorbed_light_that_frees_the_carrier_eV": {"HSE06": 3.19, "DD-r²SCAN": 3.47, "HISS": 3.65}, "doubts_on_the_cross_section": "In HSE06 the capture releases over three times its relaxation energy, where one vibration gives far too little, and other routes usually take over. An attractive centre often captures much faster through its hydrogen-like states.", "direct_multiphonon_cross_section_at_300_K_cm²": {"HSE06": 4.3e-23, "DD-r²SCAN": "under 1e-24", "HISS": "under 1e-24", "r²SCAN": 4.9e-20}, "in_HSE06": {"coupling_eV_per_u½Å": 0.011, "coupling_taken_at": "As_N–N_i(0)", "Sommerfeld_factor_at_300_K": 12.0, "coefficient_at_300_K_cm³_per_s": 4.3e-16, "cross_section_cm²": {"150 K": 1.8e-23, "450 K": 2.4e-22}, "its_activation_energy_near_300_K_eV": 0.08}}, "agreement_between_methods": {"the_level_lies": {"in the gap's upper half": "HSE06, DD-r²SCAN, HISS and r²SCAN"}, "the_lower_barrier_on_the_curves_is": {"the electron's": "HSE06, DD-r²SCAN, HISS and r²SCAN"}, "the_electron's_capture_is": {"inverted": "HSE06, DD-r²SCAN and HISS", "not inverted": "r²SCAN"}, "the_hole's_capture_is": {"inverted": "HSE06, DD-r²SCAN, HISS and r²SCAN"}, "range_of_λ_among_the_hybrids_as_percent_of_its_mean": 8}, "atoms_in_HSE06": {"orbital_that_takes_the_carrier": "By Löwdin's projections at x = 0.5 and one k-point, which can make like atoms differ, it has 57% on N2 (mostly p) and 17% on N1 (mostly p), and 2% on the half of the atoms that is furthest from the defect.", "bonds_and_near_distances_that_change_most_Å_from_0_to_-1": ["N2–N1 1.337 → 1.429", "Ga8–N2 1.902 → 1.815", "Ga2–N1 1.942 → 1.873", "N2–Ga7 1.895 → 1.826", "Ga1–N1 1.940 → 1.873", "Ga3–N1 2.067 → 2.021"], "columns": "atom | place at x = 0, in Å from the defect's middle | move to x = 1, in Å | moments at x = 0 and 1, in μB | Bader charges likewise", "nearest_atoms": ["N1 | 0.19 -0.10 -2.19 | 0.04 -0.03 0.01 | 0.20 0.00 | -1.04 -1.19", "As1 | -0.19 0.10 2.19 | 0.00 0.00 -0.03 | 0.00 0.00 | -1.03 -1.03", "N2 | -0.65 0.37 -3.12 | -0.02 0.02 -0.04 | 0.53 0.00 | -0.81 -1.16", "Ga1 | 1.72 1.09 -2.11 | -0.04 -0.03 -0.01 | 0.04 0.00 | 1.69 1.69", "Ga2 | -0.09 -2.02 -2.11 | 0.00 0.05 -0.01 | 0.04 0.00 | 1.69 1.69", "Ga3 | -0.17 0.10 -0.16 | 0.01 -0.01 -0.05 | 0.00 0.00 | 1.60 1.61", "Ga4 | -1.98 1.14 3.10 | 0.01 0.00 0.00 | 0.00 0.00 | 1.48 1.47", "Ga5 | 1.61 1.14 3.10 | -0.01 0.00 -0.01 | 0.00 0.00 | 1.48 1.47", "Ga6 | -0.20 -1.98 3.11 | 0.00 0.01 0.00 | 0.00 0.00 | 1.48 1.47", "Ga7 | -2.10 1.21 -2.23 | 0.04 -0.02 -0.04 | 0.02 0.00 | 1.68 1.69", "Ga8 | -0.24 0.14 -4.96 | -0.02 0.01 0.05 | 0.03 0.00 | 1.70 1.69"]}, "curves_in_HSE06": {"columns": "x | Q in u½Å | the cell's energy in eV above its own minimum, of As_N–N_i(0) | of As_N–N_i(-1). Brackets mark a point that the curve leaves out, as one charge's electrons are changing their state there or before it, and a dash one that wasn't obtained.", "points": ["-2.07 | -2.66 | 2.609 | (4.743)", "-1.54 | -1.97 | 1.407 | (3.498)", "-1.01 | -1.30 | 0.605 | 2.315", "-0.49 | -0.63 | 0.142 | 1.290", "0.00 | 0.00 | 0.000 | 0.583", "0.25 | 0.32 | 0.036 | 0.329", "0.50 | 0.64 | 0.143 | 0.147", "0.75 | 0.96 | 0.320 | 0.037", "1.00 | 1.28 | 0.568 | 0.000", "1.49 | 1.91 | 1.250 | 0.143", "2.00 | 2.56 | (2.155) | 0.605", "2.51 | 3.22 | – | 1.407", "3.04 | 3.89 | – | 2.608"]}, "host_crystal": {"primitive_cell_Å": ["3.1839 0.0000 0.0000", "-1.5920 2.7574 0.0000", "0.0000 0.0000 5.1846"], "supercell_matrix": [[3, -1, 1], [-2, -3, 2], [1, -2, -2]], "nearest_image_Å": 12.6, "means_over_directions_in_r²SCAN": {"optical_permittivity": 5.43, "static_permittivity": 9.95, "mean_longitudinal_optical_phonon_meV": 91}, "masses_of_one_band_and_valley_in_HSE06": {"electron": {"density_of_states": 0.2, "harmonic_mean": 0.2}, "hole": {"density_of_states": 1.4, "harmonic_mean": 0.51}}}, "notes_on_the_results": {"notes_with_values_in_HSE06_unless_they_name_another_method": ["At the charge 0 the two parts aren't bonded to each other, but lie on opposite sides of one Ga.", "At the charge -1 the two parts aren't bonded to each other, but lie on opposite sides of one Ga."]}, "run_times": ["HSE06 relaxation and search for lower electronic states in our DFT code, 3 runs (157 atoms): 22 to 30 s each on one H100.", "HSE06 in our DFT code: both charges' relaxations, the points of both curves, and the searches for lower electronic states (157 atoms): 167 s on one H100.", "HSE06 relaxation of the perfect supercell, and band edges in the primitive cell, in our DFT code (156 atoms): 19 s on one H200.", "HSE06 electron–phonon couplings with the band edges in our DFT code (157 atoms): 134 s on one H100.", "DD-r²SCAN in our DFT code: both charges' relaxations, the points of both curves, and the searches for lower electronic states (157 atoms): 231 s on one H100.", "DD-r²SCAN relaxation of the perfect supercell, and band edges in the primitive cell, in our DFT code (156 atoms): 17 s on one H200.", "HISS in our DFT code: both charges' relaxations, the points of both curves, and the searches for lower electronic states (157 atoms): 215 s on one H100.", "HISS relaxation of the perfect supercell, and band edges in the primitive cell, in our DFT code (156 atoms): 28 s on one H200.", "r²SCAN in our DFT code: both charges' relaxations, the points of both curves, and the searches for lower electronic states (157 atoms): 1,004 s on 32 vCPUs (AMD EPYC 9755).", "r²SCAN relaxation of the perfect supercell, and band edges in the primitive cell, in our DFT code (156 atoms): 12 s on one H200."]}